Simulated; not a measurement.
{"formula": "Hf2CuAl", "space_group": "Amm2", "property": "plasma frequency and Fermi velocity", "method": {"name": "r²SCAN", "program": "The DFT code and BoltzTraP2 26.3.1", "known_error": "In our tests on 28 metals, its plasma frequencies missed the measured ones by 13% in the median and were mostly too high, most of all in the magnets Fe and FeSn, at 1.7 and 2.6 times the measured."}, "notes": ["BoltzTraP2 interpolated the bands from 478 irreducible k-points. The sums over the Fermi surface are at 300 K, without spin–orbit coupling. The plasma frequency is Drude's, unscreened. All electrons are taken to have one mean free path λ, which isn't calculated. Correlations that make electrons heavier are left out."], "values": {"plasma_frequency_eV": 4.13, "rms_fermi_velocity_1e5_m_per_s": 3.69, "resistivity_times_mean_free_path_1e-16_ohm_m2": 11.6, "lowest_plasma_frequency_eV": 3.15, "highest_plasma_frequency_eV": 5.24, "resistivity_times_mean_free_path_along_best_axis_1e-16_ohm_m2": 7.96, "resistivity_times_mean_free_path_along_worst_axis_1e-16_ohm_m2": 19.8}, "structure": {"cell": {"a": 4.101, "b": 3.293, "c": 10.653}, "sites": [["Hf", "2a", 0, 0, 0], ["Hf", "2b", 0.5, 0, 0.3266], ["Cu", "2a", 0, 0, 0.7337], ["Al", "2b", 0.5, 0, 0.5994]], "relaxed_in": "r²SCAN", "starting_structure": "a calculated one from the Alexandria database"}, "ground_state": {"method": "r²SCAN", "program": "dft", "energy_above_hull_meV_per_atom": 79, "magnetic_order": "none"}, "notes_on_the_results": {"notes": ["The plasma frequency is 5.24 eV along b, 3.72 along a and 3.15 along c, with a root mean square of 4.13. On their own k-mesh, these sums have 0.86 states per eV and atom at the Fermi level.", "The resistivity times λ is 7.96 × 10⁻¹⁶ Ω m² along b, 12.1 along a and 19.8 along c, with a harmonic mean of 11.6."]}, "run_times": {"this_property": ["r²SCAN single point with band energies, 3 runs (4 atoms, 576 k-points): from 14 s (bands at 192 k-points) to 25 s (bands at 320 k-points) on 4 vCPUs (AMD EPYC), summing to 62 s.", "BoltzTraP2, band interpolation and Boltzmann transport, 2 runs (4 atoms, 4 bands): 6 s (192 irreducible k-points) and 6 s (478 irreducible k-points) on 4 vCPUs (AMD EPYC).", "Together these used 4.9 vCPU-minutes."]}}